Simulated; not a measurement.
{"property": "formation energy and charge levels of a defect in a 2D semiconductor or insulator", "host": "monolayer MoTe₂ (2H)", "formula": "MoTe2", "defect": "the atoms of NH on a site of Te", "symbol": "NH_Te", "series": ["Groups on a site of Te, in monolayer MoTe₂, with what is put in changing", "Monolayers with NH on the site of an anion, with the host changing"], "method": "Plane-wave PAW DFT in our DFT code, on a free-standing monolayer that repeats only in its plane, with no symmetry and no vibrations. r²SCAN+rVV10 made 80 rough relaxations in a cell of 36 sites at one k-point, from different sites, remade bonds, random moves and net spins, and from the lowest neutral shapes among 120 relaxations in the learned potential PET-MAD and in another. r²SCAN+rVV10 relaxed the lowest few at each charge in the main cell of 108 sites at Γ, and HSE06, which has no dispersion here, relaxed the lowest few of those, and each charge's shape at the next. r²SCAN+rVV10 also tried HSE06's lowest. rev-vdW-DF2 relaxed only r²SCAN+rVV10's lowest, or failing that HSE06's. Each of these three functionals has its own lattice, which is held. Forces were brought under 0.025 eV/Å. The charges from −2 to +2 were tried. The screened hybrid is a single point on HSE06's structure. It is r²SCAN with a share of exact exchange that follows the sheet's calculated screening, from 5% at short range to 100% at long range. Spin–orbit coupling is only in the values that name it, which are single points with any moment along the normal. Each listed charge's lowest state in the main cell was tested by our DFT code's search for lower electronic states. A charged cell is corrected to a lone defect by our own form of the dielectric-slab correction (after Komsa and others, Phys. Rev. X 4, 031044), with r²SCAN+rVV10's static polarisabilities and the far atoms' potentials.", "lab_check_and_known_error": "This kind missed its lab check for levels, sites and ionisation energies, and passed it for the type of doping. The levels were measured by tunnelling in Mo and W dichalcogenides on substrates, while these sheets are free, and are themselves uncertain by 0.1 to 0.35 eV. With spin–orbit shifts added, HSE06's one-electron levels missed 21 measured depths by 0.30 eV on average (14% of the gap, against a mark of 10%), mostly by being shallower, and ordered 87% of clearly different pairs rightly. Its charge transition levels missed 12 by 0.29 eV (15%), the screened hybrid's by 0.27 (14%), and both ordered only 55% rightly. HSE06 had the measured type of doping in 24 of 26 cases, and the site, shape or spin in 10 of 14, some of them measured on thicker crystals, and two hosts' ionisation energies missed by 3% on average. Before doubtful measurements were set aside those were 25 of 29, 10 of 15 and, for three hosts, 6%. No formation energy was checked against a measurement. In r²SCAN+rVV10, and mostly in Mo and W dichalcogenides, a cell about twice as large moved formation energies and levels by 0.02 eV on average (under 1% of the mean energy or gap), though a shallow carrier's can move by 0.2. In that functional VASP repeated 49 formation energies to 0.02 eV on average (0.7% of their mean size), and 99 levels to under 0.01 eV (0.3% of the gap). In 59 cases from across this kind, a search with three times the starts found an HSE06 state that was over 0.1 eV lower (4% of a typical gap) at 10 of 195 charges, by up to 0.85 eV, though at none in a Mo or W dichalcogenide.", "definitions": "A defect counts as named while its guests stay near their sites and no other atom leaves its own by most of a bond. Other defects of the same atoms, such as swaps, weren't searched in full. Charge transition levels are thermodynamic, between the lowest shapes and spins found at each charge, and include the weakly screened energy of charging a sheet in vacuum. Of the band gaps, only the screened hybrid's and G₀W₀'s have that energy too, so a level just beyond another method's edge (a negative depth) can be inside a free sheet's gap. The screened hybrid's depths can be a few tenths of an eV too large, as its gap is mostly wider than G₀W₀'s and lacks spin–orbit coupling. A substrate or a dielectric would narrow the gap, and make donors and acceptors shallower. A carrier spreads over the cell if its mean weight on the outer half of the atoms is over 60% of that on all. A charge that is only such a carrier isn't counted, and a method that doesn't hold a charge has no value for its levels. A defect that is positive at mid-gap acts as a donor, and one that is negative as an acceptor, while a neutral one may still be a deep trap. There two charges are given where a level lies within 0.1 eV, and a neutral defect's spread carrier counts as given up. The screening length is 2π times the in-plane polarisability. One-electron levels are Kohn–Sham eigenvalues above that method's valence band, aligned by the far atoms with no charge correction. They're among the ten bands on either side of the last filled one, less those that spread over the cell. Without spin or spin–orbit coupling each holds two electrons. HSE06's solid reservoirs have r²SCAN+rVV10's cells, which are scaled to its own minimum unless they hold layers, chains or molecules. In a limit that is rich in one of the host's elements, the monolayer sets the other's, and no further compound is considered. A method in which the monolayer is unstable against its elements has no such limits. Heights count from the bent sheet, and nearest atoms are in Å from the defect's middle, with z along the normal. Moments are Hirshfeld's. A small v is a vacancy.", "notes": ["NH_Te(-1) has opposed moments in HSE06, which favours them, so it may be a broken-symmetry stand-in for the true spin state. Its largest moment is 0.9 μB there, and 0.7 in r²SCAN+rVV10.", "At the charge +2, r²SCAN+rVV10 didn't hold a further hole at the defect.", "At the charge +1, r²SCAN+rVV10 didn't hold a further hole at the defect.", "In HSE06 the level to the charge -2 lies well inside the conduction band, and isn't listed.", "In HSE06 and the screened hybrid the charge -1 is stable over less than 0.15 eV, which is within the method's error."], "host_values": {"lattice_constants_Å": {"HSE06": [3.512], "r²SCAN+rVV10": [3.54], "rev-vdW-DF2": [3.538]}, "bonds_in_HSE06_Å": {"Mo–Te": [2.7]}, "band_gap_eV": {"HSE06": 1.57, "screened hybrid": 1.9, "r²SCAN+rVV10": 1.17, "rev-vdW-DF2": 1.11, "r²SCAN+rVV10 with spin–orbit coupling": 1.04, "G₀W₀ from r²SCAN, on HSE06's structure": 1.67}, "valence_band_from_the_vacuum_eV": {"HSE06": -5.22, "screened hybrid": -5.4, "r²SCAN+rVV10": -5.08, "rev-vdW-DF2": -5.08, "r²SCAN+rVV10 with spin–orbit coupling": -4.95}, "static_screening_length_in_r²SCAN+rVV10_Å": 67.6, "carriers_trapped_by_the_perfect_sheet": {"about": "In the same cells and methods, the sheet with no defect was searched for a pair of holes or of electrons that traps itself, from joined atoms and broken bonds, and in HSE06 for a single carrier, from a few distortions. A positive depth means that they are lower trapped than in the band, and a negative one that the state is metastable. No barrier to trapping was calculated, and none of this was checked against a measurement.", "states": [{"carriers": "an electron", "structure_in_HSE06": "No bond is made or broken. The largest moment is 0.78 μB, on Mo.", "transition": "(0/-1)", "below_the_conduction_band_eV": {"HSE06": -0.06, "screened hybrid": 0.02}}, {"carriers": "two electrons", "structure_in_HSE06": "No bond is made or broken. The largest moment is 0.80 μB, on Mo.", "transition": "(0/-2)", "below_the_conduction_band_eV": {"HSE06": -0.33, "screened hybrid": -0.24}}]}, "formation_energy_eV_per_formula_unit": {"HSE06": -1.0, "r²SCAN+rVV10": -0.66, "rev-vdW-DF2": -0.53}}, "formation_energy_when_neutral_eV": {"from N₂ gas, H₂ gas and solid Te (P3_121)": {"HSE06": -0.01, "r²SCAN+rVV10": -0.33, "rev-vdW-DF2": -0.34}, "on the two limits": "They are lower bounds, since a guest's own compounds with the host's elements may form first, which can raise them by several eV.", "Mo-rich, with N from N₂ gas and H from H₂ gas": {"HSE06": -0.51, "r²SCAN+rVV10": -0.66, "rev-vdW-DF2": -0.61}, "Te-rich, with N from N₂ gas and H from H₂ gas": {"HSE06": -0.01, "r²SCAN+rVV10": -0.33, "rev-vdW-DF2": -0.34}}, "charge_with_the_Fermi_level_at_mid_gap": {"HSE06": "0", "screened hybrid": "0", "r²SCAN+rVV10": "0", "rev-vdW-DF2": "0"}, "charges_stable_within_the_gap": {"HSE06": [0, -1], "screened hybrid": [0, -1]}, "charge_transition_levels": [{"transition": "(0/-1)", "from_the_vacuum_eV": {"HSE06": -3.72, "screened hybrid": -3.62, "r²SCAN+rVV10": -3.69, "r²SCAN+rVV10 with spin–orbit coupling": -3.68}, "above_the_valence_band_eV": {"HSE06": 1.5, "screened hybrid": 1.78, "r²SCAN+rVV10": 1.38, "r²SCAN+rVV10 with spin–orbit coupling": 1.27}, "below_the_conduction_band_eV": {"HSE06": 0.07, "screened hybrid": 0.13, "r²SCAN+rVV10": -0.21, "r²SCAN+rVV10 with spin–orbit coupling": -0.23}, "notes_on_the_results": {"caution": ["In HSE06 and the screened hybrid the perfect sheet's own level for trapped electrons is deeper than this one or within 0.2 eV of it, so in this step the defect holds them little better, if at all."]}}], "agreement_of_the_methods": "HSE06, r²SCAN+rVV10 and rev-vdW-DF2 agree on the sign of the formation energy from the elements, and span 0.33 eV, or 97% of the largest. HSE06, screened hybrid, r²SCAN+rVV10 and rev-vdW-DF2 agree on its charge at mid-gap. From the vacuum, the 3 functionals' (0/-1) levels span 0.10 eV, or 6% of HSE06's gap.", "states": [{"charge": 0, "method": "HSE06", "net_spin_μB": 0, "structure": "One N lies 0.87 Å inwards from a site of Te, with 1 H at 1.01 Å and 3 Mo at 2.09 Å. One H lies 0.15 Å outwards from a site of Te, with 1 N at 1.01 Å.", "Bader_charges_e": ["N -1.32", "H +0.39"], "one_electron_levels_in_the_gap_eV": {"HSE06": [], "r²SCAN+rVV10 with spin–orbit coupling": []}, "nearest_atoms": ["N 0.00 0.00 0.83", "H 0.00 0.00 1.84", "Mo 0.00 -1.85 -0.14", "Mo -1.60 0.93 -0.14", "Mo 1.60 0.93 -0.14", "Te 0.00 0.00 -2.13", "Te -1.70 2.93 1.70", "Te 1.69 -2.94 1.70", "Te 3.39 0.01 1.70", "Te 1.70 2.93 1.70", "Te -1.69 -2.94 1.70", "Te -3.39 0.01 1.70", "Mo 3.50 -2.02 -0.07", "Mo -3.50 -2.02 -0.07", "Mo 0.00 4.04 -0.07"]}, {"charge": -1, "method": "HSE06", "net_spin_μB": 1, "structure": "One N lies 0.83 Å inwards and 0.12 Å sideways from a site of Te, with 1 H at 1.01 Å and 3 Mo at 2.07 and 2.09 (×2) Å. One H lies 0.19 Å outwards and 0.14 Å sideways from a site of Te, with 1 N at 1.01 Å. Of the host's atoms, these have drawn together: Mo–Mo from 3.51 to 3.11 Å and Mo–Mo from 3.51 to 3.12 Å.", "largest_moments_μB": ["Mo 0.86", "Mo 0.76", "Mo -0.53", "Mo -0.12", "Mo 0.09", "Mo -0.07", "Mo -0.06"], "Bader_charges_e": ["N -1.31", "H +0.38"], "one_electron_levels_in_the_gap_eV": {"HSE06": ["0.61: up, filled, 72% on Mo, 26% on Te"], "r²SCAN+rVV10 with spin–orbit coupling": ["0.75: filled"]}, "charge_correction_eV": 0.64, "nearest_atoms": ["N 0.00 -0.01 0.86", "H 0.00 0.01 1.87", "Mo 0.02 -1.81 -0.16", "Mo 1.60 0.88 -0.16", "Mo -1.61 0.86 -0.16", "Te 0.00 -0.03 -2.17", "Te -1.71 2.84 1.69", "Te 1.70 2.85 1.70", "Te -3.37 -0.11 1.69", "Te 3.37 -0.10 1.69", "Te 1.66 -3.08 1.66", "Te -1.65 -3.09 1.63", "Mo 0.00 3.95 -0.08"], "next_states_found": [{"higher_by_eV": {"HSE06": 1.11}, "net_spin_μB": 1, "structure": "One N lies 0.95 Å inwards and 0.18 Å sideways from a site of Te, with 3 Mo at 1.96 (×2) and 1.99 Å. One H lies 0.16 Å from the sheet's middle plane, bridging two atoms, with 2 Mo at 1.82 Å. Of the host's atoms, these have drawn together: Mo–Mo from 3.51 to 2.99 Å, Mo–Mo from 3.51 to 3.08 Å and Mo–Mo from 3.51 to 3.09 Å."}]}], "lowest_neutral_shapes_of_the_search": [{"method": "r²SCAN+rVV10, roughly, in the small cell", "above_the_lowest_eV": 0.0, "net_spin_μB": 0, "structure": "One N lies 0.84 Å inwards from a site of Te, with 1 H at 1.02 Å and 3 Mo at 2.11 Å. One H lies 0.17 Å outwards from a site of Te, with 1 N at 1.02 Å."}, {"method": "r²SCAN+rVV10, roughly, in the small cell", "above_the_lowest_eV": 1.21, "net_spin_μB": 0, "structure": "One N lies 0.93 Å inwards from a site of Te, with 3 Mo at 1.99 (×2) and 2.02 Å. One H lies 0.14 Å from the sheet's middle plane, in a hollow, with 3 Mo at 1.92, 1.95 and 1.98 Å. Of the host's atoms, these have drawn together: Mo–Mo from 3.54 to 3.08 Å, Mo–Mo from 3.54 to 3.12 Å and Mo–Mo from 3.54 to 3.14 Å."}, {"method": "r²SCAN+rVV10, roughly, in the small cell", "above_the_lowest_eV": 1.85, "net_spin_μB": 0, "structure": "One N lies 0.95 Å inwards and 0.08 Å sideways from a site of Te, with 3 Mo at 1.96 (×2) and 2.09 Å. One H lies 1.73 Å from the sheet's middle plane, in line with a site of Mo along the normal, with 1 Mo at 1.73 Å. Of the host's atoms, these have drawn together: Mo–Mo from 3.54 to 3.10 Å and Mo–Mo from 3.54 to 3.15 Å (×2)."}, {"method": "r²SCAN+rVV10, roughly, in the small cell", "above_the_lowest_eV": 2.1, "net_spin_μB": 0, "structure": "One N lies 0.93 Å inwards and 0.05 Å sideways from a site of Te, with 3 Mo at 1.96, 1.99 and 2.03 Å. One H lies 1.45 Å beyond the sheet's outer plane of atoms, in line with a site of Te along the normal, with 1 Te at 1.69 Å. Of the host's atoms, these have drawn together: Mo–Mo from 3.54 to 3.04 Å, Mo–Mo from 3.54 to 3.09 Å and Mo–Mo from 3.54 to 3.14 Å."}], "run_times": ["r²SCAN+rVV10 single point in our DFT code (36 atoms): 14 s on 4 vCPUs (AMD EPYC).", "r²SCAN+rVV10 rough relaxations of the search, up to eight in turn, in our DFT code, 15 runs (37 atoms): 44 to 1,420 s each on 4 vCPUs (AMD EPYC, Intel Xeon).", "relaxations with a learned potential, and not DFT (37 atoms): 4 s on one shared H100.", "relaxations with the learned potential PET-MAD, and not DFT (37 atoms): 67 s on 16 vCPUs (Intel Xeon).", "r²SCAN+rVV10 single point in our DFT code, 5 runs (108 to 109 atoms): 46 to 391 s each on 16 vCPUs (AMD EPYC, Intel Xeon).", "r²SCAN+rVV10 relaxation in our DFT code, 11 runs (109 atoms): 123 to 557 s each on 16 vCPUs (AMD EPYC, Intel Xeon).", "HSE06 single point in our DFT code (108 atoms): 408 s on 16 vCPUs (AMD EPYC).", "HSE06 relaxation in our DFT code, 5 runs (109 atoms): 16 to 42 s each on one H200.", "HSE06 relaxation in our DFT code, 4 runs (109 atoms): 733 to 4,890 s each on 16 vCPUs (AMD EPYC, Intel Xeon).", "HSE06 search for a lower electronic state in our DFT code (109 atoms): 94 s on one H100.", "r²SCAN+rVV10 search for a lower electronic state in our DFT code, 3 runs (109 atoms): 802 to 1,050 s each on 16 vCPUs (AMD EPYC, Intel Xeon).", "screened hybrid single point in our DFT code (108 atoms): 43 s on one H200.", "screened hybrid single point with a search for a lower electronic state in our DFT code, 2 runs (109 atoms): 58 to 194 s each on one H200.", "rev-vdW-DF2 single point in our DFT code (108 atoms): 52 s on 16 vCPUs (AMD EPYC).", "rev-vdW-DF2 relaxation with a search for a lower electronic state in our DFT code, 3 runs (109 atoms): 131 to 937 s each on 16 vCPUs (AMD EPYC).", "r²SCAN+rVV10 spin–orbit single point in our DFT code (108 atoms): 17 s on one H100.", "r²SCAN+rVV10 spin–orbit single point with a search for a lower electronic state in our DFT code, 2 runs (109 atoms): 25 to 84 s each on one H200.", "HSE06 search for a lower electronic state in our DFT code (109 atoms): 79 s on one H200.", "HSE06 search for a lower electronic state in our DFT code (109 atoms): 10,908 s on 32 vCPUs (Intel Xeon).", "r²SCAN+rVV10 search for a lower electronic state in our DFT code, in which at least one calculation stopped for want of memory (109 atoms): 477 s on 16 vCPUs (Intel Xeon).", "r²SCAN+rVV10 search for a lower electronic state in our DFT code (109 atoms): 84 s on one H100.", "screened hybrid single point with a search for a lower electronic state in our DFT code (109 atoms): 5,821 s on 32 vCPUs (Intel Xeon).", "r²SCAN+rVV10 spin–orbit single point with a search for a lower electronic state in our DFT code (109 atoms): 97 s on one H100."]}